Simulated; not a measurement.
{"formula": "VSbO2F6", "space_group": "P-1", "property": "Bader charges", "method": {"name": "r²SCAN+rVV10, with Bader's analysis of the density", "program": "our DFT code", "known_error": "In our tests on over 100 crystals, our DFT code's and VASP's mean charges of an element differed by 0.01 e in the median, and by about 0.3 e at most, in perchlorates, where our DFT code's match a calculation with all the electrons."}, "notes": ["Sites are numbered by element in the order of the structure's list, and are given only where an element's atoms differ by 0.05 e or more.", "A Bader charge is not an oxidation state: in a salt it's usually smaller, and in an alloy it also counts how the atoms share the space.", "Our own script averages the atoms' charges, and gives any maximum of the density on a bond between two like atoms of a non-metal or metalloid to those atoms.", "The values leave out spin–orbit coupling.", "The remaining notes are on the crystal's structure and ground state.", "In our tests on thirteen oxides of pentavalent V, the gap in r²SCAN was from 13% narrower than the measured one to 30% wider, and more often wider."], "caution": "The crystal's structure or ground state is in some doubt; see the notes after the results.", "values": {"mean_charges_e": {"V": 2.45, "Sb": 3.34, "O": -0.97, "F": -0.64}, "charges_of_unlike_sites_e": {"F1": -0.52, "F2": -0.7, "F3": -0.71, "F4": -0.55, "F5": -0.69, "F6": -0.67}, "mean_basin_volumes_Å3": {"V": 6.6, "Sb": 8.4, "O": 14.0, "F": 14.2}}, "structure": {"cell": {"a": 5.611, "b": 6.834, "c": 7.135, "alpha": 93.02, "beta": 69.89, "gamma": 90.18}, "sites": [["V", "2i", 0.1715, 0.2067, 0.2226], ["Sb", "2i", 0.3907, 0.7528, 0.2549], ["O", "2i", 0.1451, 0.9641, 0.2601], ["O", "2i", 0.4543, 0.2215, 0.0411], ["F", "2i", 0.0306, 0.7488, 0.9042], ["F", "2i", 0.166, 0.5658, 0.2039], ["F", "2i", 0.2228, 0.7391, 0.5359], ["F", "2i", 0.2333, 0.3024, 0.4296], ["F", "2i", 0.3898, 0.0537, 0.7089], ["F", "2i", 0.3784, 0.4459, 0.7571]], "relaxed_in": "r²SCAN+rVV10", "starting_structure": "a calculated one from the Open Quantum Materials Database"}, "ground_state": {"method": "r²SCAN+rVV10", "program": "our DFT code", "energy_above_hull_meV_per_atom": 0, "magnetic_order": "none"}, "notes_on_the_results": {"notes": ["The remaining notes are on the crystal's structure and ground state.", "The crystal's relaxation moved far from the starting structure."]}, "run_times": {"this_property": ["Our DFT code, r²SCAN+rVV10 single point with Bader charges (20 atoms, 160 k-points): 20 s on 16 vCPUs (AMD EPYC)."]}}